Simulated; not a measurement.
{"formula": "KWCl6", "space_group": "C2/c", "property": "relaxed structure and formation energy", "method": {"name": "r²SCAN+U+rVV10 (U = 3 eV on W)", "program": "dft", "known_error": "On oxides and halides with a U in our tests, it missed measured formation enthalpies by 0.03 eV per atom and volumes by 2% on average. Its competing phases and elements may have used any of our builds. Put on one zero, their energies agreed within 0.13 meV per atom in nine of ten, but about one magnetic run in fifty ended in another state."}, "notes": ["A learned potential took the relaxation's first steps, and DFT finished it. No distortion of lower symmetry was looked for, except any that an order of spins or orbitals brings, so the crystal may be unstable against one.", "The values with spin–orbit coupling rest on a further run, with no atom moved and the spins started along c. All the others leave it out.", "The hull is built from a list of measured and predicted phases of these elements, in the same method. Most of those were relaxed by a learned potential and then loosely by DFT, which in a few left the potential's cell as it was.", "The energies of the metals with a U, and of O₂, F₂ and Cl₂, each have a shift that is fitted to measured formation enthalpies.", "A label such as Cl1 counts that element's sites, in the structure's order.", "The formation energy is relative to bcc K, W's fitted energy and Cl₂'s fitted energy.", "Our list of phases has no other structure of this formula, so none was compared.", "Its gap is called direct or indirect in the zone of the magnetic cell, which is twice as large as the crystal's primitive cell and folds its bands.", "The formation energy isn't corrected for spin–orbit coupling.", "The magnetic orders were compared without spin–orbit coupling, which is strong on W, and can change which is lowest.", "r²SCAN+U+rVV10 can choose the wrong magnetic order, or give one to a crystal that really has none.", "A U can give moments to a compound with one d electron that really has none, as it does the metal SrVO₃, and VO₂, whose ions really pair."], "caution": "Some of these results are doubtful; see the notes after them.", "structure": {"cell": {"a": 11.515, "b": 6.183, "c": 11.706, "beta": 101.28}, "sites": [["K", "4e", 0, 0.082, 0.25], ["W", "4c", 0.25, 0.25, 0], ["Cl", "8f", 0.0771, 0.4017, 0.8957], ["Cl", "8f", 0.1454, 0.0644, 0.5298], ["Cl", "8f", 0.2094, 0.399, 0.1726]], "relaxed_in": "r²SCAN+U+rVV10 (U = 3 eV on W)", "before_relaxation": {"source": "a calculated one from the Materials Project", "space_group": "C2/c", "cell": {"a": 11.658, "b": 6.321, "c": 11.883, "beta": 101.34}, "sites": [["K", "4e", 0, 0.0834, 0.25], ["W", "4c", 0.25, 0.25, 0], ["Cl", "8f", 0.0797, 0.3986, 0.8969], ["Cl", "8f", 0.1467, 0.0568, 0.5291], ["Cl", "8f", 0.2099, 0.3955, 0.1699]]}}, "values": {"formation_energy_eV_per_atom": -1.326, "energy_above_hull_meV_per_atom": 0, "band_gap_eV": 1.4, "gap_is_direct": true, "least_direct_gap_eV": 1.4, "density_g_per_cm3": 3.54, "volume_Å3_per_atom": 25.54, "magnetic_order": "antiferromagnetic", "kind_of_order_is_decided_in_this_method": true, "net_moment_μB_per_formula_unit": 0.0, "band_gap_with_spin_orbit_eV": 1.36, "dimensions_of_bonding": 3, "is_polar": false, "nearest_neighbours_Å": {"W–Cl": 2.32, "K–Cl": 3.37}, "neighbours": {"K": "12 Cl at 3.37 to 3.65 Å [KCl₁₂ anticuboctahedron]", "W": "6 Cl (2 at 2.32 and 4 at 2.35 Å) [WCl₆ octahedron]", "Cl1": "1 W at 2.32 Å and 2 K at 3.47 and 3.65 Å", "Cl2": "1 W at 2.35 Å and 2 K at 3.38 and 3.46 Å", "Cl3": "1 W at 2.35 Å and 2 K at 3.37 and 3.48 Å"}, "lowest_mixture_of_other_formulas": [{"formula": "K2WCl6", "space_group": "Fm-3m", "share_of_atoms": 0.562, "formation_energy_eV_per_atom": -1.645, "structure_is_from": "the Materials Project"}, {"formula": "WCl6", "space_group": "R-3", "share_of_atoms": 0.438, "formation_energy_eV_per_atom": -0.898, "structure_is_from": "the Materials Project"}], "energy_above_that_mixture_meV_per_atom": -7}, "measured": ["Measured on KWCl6 (phase not stated): formation enthalpy -996 kJ/mol (single crystal)."], "notes_on_the_results": {"notes": ["The lowest orders that were compared lie within 1 meV per magnetic atom of each other, so in this method the crystal would order only below about 10 K, if at all, unless other pairs of spins couple more strongly.", "Occupations of the d shells' natural orbitals, out of 1 for each spin, with U = 3 eV on W: W, majority 0.98, 0.46, 0.44, 0.32 × 2 and minority 0.43, 0.42, 0.27 × 2, 0.20.", "The electrons with a U may settle in several states, and this is the lowest that a search found in this cell.", "The gap in r²SCAN+U+rVV10 may be too narrow, but a U on Mo or W can also open a gap in a crystal that is really a metal."]}, "run_times": {"relaxation_and_ground_state": ["The learned potential PET-MAD, first guess at the structure, which DFT may not use (16 atoms): 14 s on 4 vCPUs (AMD EPYC).", "r²SCAN+U+rVV10 single point, 6 runs (16 atoms): from 12 s (16 k-points, light settings) to 43 s (24 k-points, spin-polarised) on 4 vCPUs (Intel Xeon), summing to 3.0 min.", "r²SCAN+U+rVV10 single point, 14 runs (spin-polarised): from 7 s (16 atoms, 16 k-points, light settings) to 3.1 min (64 atoms, 32 k-points) on 16 vCPUs, summing to 7.8 min.", "r²SCAN+U+rVV10 search for the lowest filling of the orbitals, 2 runs (spin-polarised, light settings): 82 s (32 atoms, 4 k-points) and 6.9 min (16 atoms, 9 k-points) on 4 vCPUs (Intel Xeon).", "r²SCAN+U+rVV10 relaxation (16 atoms, 24 k-points, spin-polarised, 5 steps): 13 s on 16 vCPUs (AMD EPYC).", "r²SCAN+U+rVV10 single point with band energies, 3 runs (32 atoms, spin-polarised): from 26 s (8 k-points, bands at 10 k-points) to 89 s (64 k-points, bands at 5 k-points) on 16 vCPUs, summing to 2.7 min.", "r²SCAN+U+rVV10+SOC single point with band energies (32 atoms, 8 k-points, bands at 10 k-points): 1.7 min on 16 vCPUs (Intel Xeon).", "Together these used 4.1 vCPU-hours."]}}